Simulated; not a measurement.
{"title": "A matched pair for the selective deposition of Ru: Ru(tmm)(CO)₃, with tBuCOOH as the inhibitor, on Ru(0001) and on SiO₂", "precursor": "Ru(tmm)(CO)₃ [tricarbonyl(trimethylenemethane)ruthenium]", "inhibitor": "tBuCOOH [pivalic acid]", "co-reactant": "H₂ [hydrogen]", "series": ["Selective deposition: Ru(tmm)(CO)₃ [tricarbonyl(trimethylenemethane)ruthenium], after each inhibitor, on two surfaces. The first is bare Ru(0001), and the second is amorphous SiO₂ with 4.1 OH per nm²"], "method": "Plane-wave PAW DFT, on periodic slabs. Learned potentials quenched any glass and proposed the poses and paths, and r²SCAN+rVV10 refined the lowest, so it gives the structures, bond lengths and charges. The other functionals' energies are single points on those structures, with hybrids only where the slab has a gap. A lower pose or path may exist, and only a few sorts of first reaction were searched. On a layer those were up to three sorts at what is left of the surface, and one attack on the inhibitor.", "known_errors": "Such calculations failed our test of whether they predict a measured selectivity. A kinetic rule, which we fixed beforehand, turned their energies into a call of growth on one surface, on the other, or with no selectivity. It was right for 22 of 50 published cases (44%), where always saying “no selectivity” is right for 25. Of the 25 selective cases it got 6 and had 3 backwards, and it called 9 of the other 25 selective. Where all the functionals agreed it was right for 19 of 38. On 24 further cases it got 11, as does that same guess. This tests the slabs, the energies and that rule together, and says nothing of any one energy's accuracy. The simpler comparisons of rates that are given here weren't tested themselves, and neither they nor the methods' agreement should be read as a forecast of whether or where a film grows. Each surface is one small, ideal patch, which is taken to stay as it is. A rate is that of the most reactive site that was found, however scarce, so a face with few such sites can seem as reactive as one with many. Steps, grain boundaries, dirt, later reactions, the precursor's decomposition in the gas and the growth of nuclei are left out, so a ratio of first steps' rates isn't a film's selectivity. This method's transition states missed our check against measurements: r²SCAN+rVV10 put 18 of 19, mostly of small molecules on silicon and metals, lower against the gas than experiments do, and was off by 0.38 eV on average (76% of their mean size, or 3.7 decades in a rate at 250 °C), and rev-vdW-DF2 by 0.30 eV (59%). A second check judged r²SCAN+rVV10's mean errors by pass marks that we fixed beforehand. Its measurements are mostly of small molecules, and its desorptions mostly of weakly bound ones, near 200 K. The 55 free-energy barriers to desorption from metals were 22% off, mostly too high, which passes, but is no better than guessing one value for all (rev-vdW-DF2 was 30% off, mostly too low, and misses). Without Au and Ag r²SCAN+rVV10's error is 32%, which would miss. The 31 on bare oxides and graphite were 18% off, which passes (rev-vdW-DF2 was 29% off, and misses). The 20 prefactors of desorption were 1.5 decades off, mostly too high, which only just passes, but is no better than guessing one value for all. The 16 free-energy barriers to a first reaction on metals were 26% off, mostly too low, which misses (rev-vdW-DF2 was 26% off, mostly too low, and misses). The 14 free-energy barriers to a layer's decomposition on metals were 51% off, mostly too high, which misses, and is no better than guessing one value for all (rev-vdW-DF2 was 50% off, and misses). The worst was four times too high, in a perfect layer that left its fragments no free site, and 3 more layers gave no value. The 10 chances that a precursor reacts at a collision were 4.2 decades off, too high in 8, which misses, and is no better than guessing one value for all (rev-vdW-DF2 was 4.0 decades off, too high in 8, and misses). About half of those references are our estimates from the dose that saturates a face, whereas the calculation is for its best site. The 12 chances that H₂ or CH₄ reacts at a collision with a metal were 1.6 decades off, too high in 12, which passes (rev-vdW-DF2 was 1.0 decades off, too high in 10, and passes). The 43 full layers' densities were 27% off, which misses. On metals the outcome was right for 42 of 43 molecules that react on heating, and 18 of 27 that leave whole, which misses. Another 5 of its slowest cases hadn't ended. No rate was checked for a precursor of Mo, Ru or Hf, on a native oxide, or for any precursor on a layer. The SiO₂ slab isn't in its lowest form. The values here count from the slab as it was prepared, unless they say otherwise.", "definitions": "Energies are electronic ones, in eV, with no zero-point term. A binding energy, a top and a reaction energy count from the surface and the molecule apart, and are negative where they lie lower. A reaction's top is its highest saddle, or what stands in for one, and its products may lie higher still. Its barrier is that top above the whole molecule's bound state, as it's given. No barrier was searched between that state and the gas or a path's start, so the desorption barrier is taken as the binding's size. A reaction's values are those of the site where its path was followed, and its product may lie lower at another. A table of the fastest reaction's rates takes each method's own fastest at each temperature. But on a layer each reaction's way in from the gas was followed too, and gives the top where it's the harder step. A layer's loss counts from the intact layer, with any co-reactant apart. It's that of one of the better-held molecules, so a weaker one may go sooner, and the last ones later. A method that has no value for it is given r²SCAN+rVV10's in the fates. Those and the uptakes are a freshly dosed layer's, before any co-reactant. A star marks what is bound to the surface, and ·H a molecule or ligand that has taken up a hydrogen.", "rates": {"about": "Rates are by transition-state theory, from each named method's energies on r²SCAN+rVV10's structures, with a value for each temperature. The spread is the range of the methods' logarithms. rev-vdW-DF2 and optB88-vdW are close kin, so their agreement shows little. Gases are ideal, with their translation, rigid rotation, symmetry number and spin. Calculated vibrations are r²SCAN+rVV10's harmonic ones, of the whole molecule and of the surface's light atoms that it engages. A small imaginary one counts as real, and any under 50 cm⁻¹ is raised to that. Estimated vibrations come from a rule of ours, which turns a gas's rigid motions into soft vibrations and is fitted to calculated ones, so their prefactors are only typical ones. On 919 calculated states, most of them outside that fit, it misses the free energy's thermal part by 12% on average (about 13-fold in a rate at 280 °C), and by far more with bulky ligands, so it's shifted to match a like calculated state where there is one. For a bulky precursor that is bonded or reacting on an insulator's layer, that shift instead comes from fits of ours to how tightly its structure is held, made on about 4,000 calculated states. With each face left out in turn, they miss those states' thermal part by 5% on average (about threefold in a rate at 250 °C). They're less sure in the most crowded states, and at a top that is no saddle. On a conductor's layer the same fits are used, and are less sure, since they were made on insulators. They're corrected there by half of their mean miss on the clean face, for that precursor or else for others. Every site is taken to cover 0.2 nm², to match the calculated one, to ignore its neighbours and to trap each molecule that strikes it while it's empty. Desorption follows from that by detailed balance. “At once” marks a constant over kT/h, about 10¹³ s⁻¹, where this theory fails and no spread is given. A reaction's rate is how fast an unreacted site is converted for good, if that were its only reaction. A product can fall back until its by-product leaves, or until a further step uses it up, which is assumed to take a second. Only the time that a site spends unreacted is counted, unless a reaction's note says otherwise, so a rate can exceed that step's. A layer's group that leaves as a molecule counts as lost only once it's in the gas. An H atom that splits off an arriving molecule on a metal is assumed not to return. The rate includes the wait for a molecule, so it can't exceed the collisions, and methods that all reach that limit may still differ on the barrier. Tunnelling, other conformers and a weakly bound molecule's free gliding are left out, so the spread isn't the whole error. These are single steps on an ideal face, and not rates of growth.", "celsius": [150, 250, 350], "pressures_Pa": {"precursor": 10, "inhibitor": 100, "co-reactant": 100}}, "surfaces": {"Ru(0001)": {"is": "bare Ru(0001)", "work_function_eV": {"r²SCAN+rVV10": 5.15}}, "SiO₂": {"is": "amorphous SiO₂ with 4.1 OH per nm²", "note": "This is one patch of 1.5 nm² of one glass, whose sites differ from each other and from other patches'. It has strained small rings, and hollows about 5 Å deep.", "its_form_here": "These are the values of another form of the surface, 0.02 eV below the prepared one in r²SCAN+rVV10, to which it relaxed once a molecule was taken off.", "slab's_band_edges_from_the_vacuum_eV": {"r²SCAN+rVV10": {"highest_filled": -7.92, "lowest_empty": -1.73}, "HSE06-D3(BJ)": {"highest_filled": -8.86, "lowest_empty": -1.55}}}}, "precursor_on_the_clean_surfaces": {"Ru(0001)": {"doubts": ["Some of these results are doubtful; see the notes after them."], "whole_molecule": {"held_by": "10 bonds between its C and the face's Ru, 3 bonds between its Ru and the face's Ru and 1 bond between its O and the face's Ru", "shortest_distances_Å": {"its C to the face's Ru": 2.0, "its Ru to the face's Ru": 2.66, "its O to the face's Ru": 2.19}, "its_most_stretched_bond": "Ru–C, by 61%", "bader_charge_of_the_bound_molecule_e": -1.39, "binding_energy_eV": {"r²SCAN+rVV10": -4.17, "rev-vdW-DF2": -3.54, "optB88-vdW": -3.2, "spread": "0.97 eV (23%)"}, "vibrations": "calculated", "desorption": {"log10_prefactor_per_second_at_250_C": 18.9, "log10_rate_constant_per_second": {"r²SCAN+rVV10": [-32.3, -22.5, -15.8], "rev-vdW-DF2": [-24.7, -16.3, -10.7], "optB88-vdW": [-20.7, -13.1, -8.0], "spread": [11.6, 9.4, 7.8]}}}, "fastest_reaction_by_r²SCAN+rVV10_at_250_C": {"equation": "Ru(tmm)(CO)₃ → C₇H₅O₃Ru* + H*, by C–H scission", "doubts": ["Its top is the highest structure on the lowest way through all that DFT's search calculated, and may be no true saddle.", "Some of these results are doubtful; see the notes after them."], "sort": "scission of one of its C–H bonds", "lengths_at_its_top_Å": {"C–H, parting": 1.57}, "bader_charge_of_the_gas's_atoms_at_its_end_e": -1.74, "reaction_energy_eV": {"r²SCAN+rVV10": -4.55, "rev-vdW-DF2": -3.88, "optB88-vdW": -3.49, "spread": "1.06 eV (23%)"}, "vibrations": "calculated", "log10_prefactor_per_second_at_250_C": 13.1, "notes_on_the_results": {"doubts": ["An approximate top stands in for its transition state, so its rate is rough."]}}, "other_reactions": [{"equation": "Ru(tmm)(CO)₃ → Ru(tmm)(CO)₂* + CO*", "doubts": ["Some of these results are doubtful; see the notes after them."], "r²SCAN+rVV10": {"reaction_energy_eV": -4.26}, "notes_on_the_results": {"doubts": ["At 250 °C its product mostly falls back.", "Its top has no imaginary vibration among the atoms that were moved, so it's very flat, or needs more of the face to move.", "Its reaction energy is that of a lower form of the product, to which no way was calculated."]}}], "notes_on_the_results": {"doubts": ["The bound molecule has a bond far longer than in the gas (Ru–C, by 61%), so it's only loosely called whole. Its binding, and the barriers that count from it, are those of a molecule that has already opened or partly come apart."]}}, "SiO₂": {"cell": "1.45 nm², 101 atoms before the gas, 1×1 k-points and 540 eV", "whole_molecule": {"held_by": "1 hydrogen bond between its O and the face's H", "shortest_distances_Å": {"its O to the face's H": 2.04}, "bader_charge_of_the_bound_molecule_e": 0.04, "binding_energy_eV": {"r²SCAN+rVV10": -0.86, "rev-vdW-DF2": -0.73, "optB88-vdW": -1.06, "HSE06-D3(BJ)": -0.93, "ωB97M-V": -0.89, "spread": "0.33 eV (38%)"}, "vibrations": "calculated", "desorption": {"log10_prefactor_per_second_at_250_C": 17.6, "log10_rate_constant_per_second": {"r²SCAN+rVV10": [8.8, 10.5, 11.6], "rev-vdW-DF2": [10.3, 11.7, 12.7], "optB88-vdW": [6.3, 8.5, 9.9], "HSE06-D3(BJ)": [7.9, 9.8, 11.0], "ωB97M-V": [8.4, 10.2, 11.4], "spread": [4.0, 3.2, 2.8]}}}, "fastest_reaction_by_r²SCAN+rVV10_at_250_C": {"equation": "O–H* + Ru(tmm)(CO)₃ → O–Ru(CO)₃(tmm·H)*", "doubts": ["Some of these results are doubtful; see the notes after them."], "sort": "addition of the face's O–H to its tmm ligand and its Ru", "lengths_at_its_top_Å": {"O–H, parting": 1.51, "H–C, forming": 1.3, "Ru–O, forming": 3.41}, "bader_charge_of_the_gas's_atoms_at_its_end_e": 0.73, "reaction_energy_eV": {"r²SCAN+rVV10": -1.23, "rev-vdW-DF2": -1.05, "optB88-vdW": -1.39, "HSE06-D3(BJ)": -1.19, "ωB97M-V": -1.33, "spread": "0.34 eV (28%)"}, "vibrations": "calculated", "log10_prefactor_per_second_at_250_C": 12.0, "notes_on_the_results": {"doubts": ["By r²SCAN+rVV10 at 250 °C its product mostly falls back, so its rate rests on the assumed further step, and would be higher if that is quicker.", "Its reaction energy is that of a lower form of the product, to which no way was calculated."]}}, "other_reactions": [{"equation": "Ru(tmm)(CO)₃ → Ru(tmm)(CO)₂* + CO", "doubts": ["Some of these results are doubtful; see the notes after them."], "r²SCAN+rVV10": {"reaction_energy_with_the_by_product_in_the_gas_eV": 0.93}, "notes_on_the_results": {"doubts": ["Its saddle is very loose, or another motion's."]}}]}}, "inhibitor_on_the_clean_surfaces": {"Ru(0001)": {"whole_molecule": {"held_by": "1 bond between its O and the face's Ru", "shortest_distances_Å": {"its O to the face's Ru": 2.13}, "its_most_stretched_bond": "O–H, by 4%", "bader_charge_of_the_bound_molecule_e": -0.05, "binding_energy_eV": {"r²SCAN+rVV10": -1.27, "rev-vdW-DF2": -1.05, "optB88-vdW": -1.12, "spread": "0.22 eV (17%)"}, "vibrations": "calculated", "desorption": {"log10_prefactor_per_second_at_250_C": 17.4, "log10_rate_constant_per_second": {"r²SCAN+rVV10": [3.0, 5.8, 7.6], "rev-vdW-DF2": [5.6, 7.9, 9.4], "optB88-vdW": [4.8, 7.2, 8.8], "spread": [2.6, 2.1, 1.8]}}}, "fastest_reaction_by_r²SCAN+rVV10_at_250_C": {"equation": "tBuCOOH → O₂CtBu* + H*, by O–H scission", "doubts": ["Some of these results are doubtful; see the notes after them."], "sort": "scission of its O–H bond", "lengths_at_its_top_Å": {"O–H, parting": 1.26}, "bader_charge_of_the_gas's_atoms_at_its_end_e": -0.88, "reaction_energy_eV": {"r²SCAN+rVV10": -2.4, "rev-vdW-DF2": -2.06, "optB88-vdW": -2.11, "spread": "0.34 eV (14%)"}, "vibrations": "calculated", "log10_prefactor_per_second_at_250_C": 12.9, "notes_on_the_results": {"doubts": ["Its reaction energy is that of a lower form of the product, to which no way was calculated."]}}, "other_reactions": [{"equation": "tBuCOOH → C₅H₉O₂* + H*, by C–H scission", "r²SCAN+rVV10": {"reaction_energy_eV": -1.12}}]}, "SiO₂": {"cell": "1.45 nm², 101 atoms before the gas, 1×1 k-points and 540 eV", "whole_molecule": {"held_by": "2 hydrogen bonds between its O and the face's H and 1 hydrogen bond between its H and the face's O", "shortest_distances_Å": {"its O to the face's H": 1.74, "its H to the face's O": 1.83}, "bader_charge_of_the_bound_molecule_e": 0.04, "binding_energy_eV": {"r²SCAN+rVV10": -1.32, "rev-vdW-DF2": -1.24, "optB88-vdW": -1.47, "HSE06-D3(BJ)": -1.36, "ωB97M-V": -1.3, "spread": "0.23 eV (17%)"}, "vibrations": "calculated", "desorption": {"log10_prefactor_per_second_at_250_C": 18.7, "log10_rate_constant_per_second": {"r²SCAN+rVV10": [4.1, 6.9, 8.8], "rev-vdW-DF2": [5.1, 7.7, 9.5], "optB88-vdW": [2.3, 5.4, 7.6], "HSE06-D3(BJ)": [3.6, 6.5, 8.5], "ωB97M-V": [4.4, 7.1, 8.9], "spread": [2.8, 2.3, 1.9]}}}, "fastest_reaction_by_r²SCAN+rVV10_at_250_C": {"equation": "OH* + tBuCOOH → O₂CtBu* + H₂O", "doubts": ["Some of these results are doubtful; see the notes after them."], "sort": "condensation of its O–H with the face's O–H group", "lengths_at_its_top_Å": {"O–H, parting": 1.03, "Si–O, parting": 1.71, "H–O, forming": 1.47, "Si–O, forming": 1.99}, "reaction_energy_with_the_by_product_in_the_gas_eV": {"r²SCAN+rVV10": -0.14, "rev-vdW-DF2": -0.07, "optB88-vdW": -0.25, "HSE06-D3(BJ)": -0.16, "ωB97M-V": -0.2, "spread": "0.18 eV (129%)"}, "the_same_with_the_product_settled_to_a_lower_form_which_the_rates_do_not_use_eV": {"r²SCAN+rVV10": -0.32, "rev-vdW-DF2": -0.26, "optB88-vdW": -0.41, "HSE06-D3(BJ)": -0.36, "ωB97M-V": -0.37, "spread": "0.15 eV (47%)"}, "desorption_barrier_of_the_by_product_eV": {"r²SCAN+rVV10": 0.33, "rev-vdW-DF2": 0.28, "optB88-vdW": 0.33, "HSE06-D3(BJ)": 0.28, "ωB97M-V": 0.3, "spread": "0.05 eV (15%)"}, "vibrations": "calculated", "log10_prefactor_per_second_at_250_C": 12.5, "notes_on_the_results": {"doubts": ["One of its bonds parts where no saddle was located, so its saddle is that of another stage."]}}, "other_reactions": [{"equation": "tBuCOOH → O₂CtBu* + H*, by O–H scission, opening one of the face's Si–O bonds", "doubts": ["Some of these results are doubtful; see the notes after them."], "r²SCAN+rVV10": {"reaction_energy_eV": -0.81}, "notes_on_the_results": {"doubts": ["At 250 °C its product mostly falls back.", "Its reaction energy is that of a lower form of the product, to which no way was calculated."]}}]}}, "inhibitor_layers": {"Ru(0001)": {"form": "a layer of C₅H₉O₂ from tBuCOOH, held by O–Ru bonds (tBuCOOH → C₅H₉O₂* + ½ H₂)", "molecules_in_the_cell": 6, "molecules_per_nm2": 3.8, "height_Å": 5.9, "bonds_to_the_face": {"O–Ru": {"for_each_molecule": 2.0, "mean_Å": 2.1}}, "share_of_the_face_hidden_from_above": 0.93, "widest_opening_from_above_Å": 3.1, "widest_opening_with_one_missing_Å": 3.4, "energy_of_adding_the_first_eV": {"r²SCAN+rVV10": -1.71, "rev-vdW-DF2": -1.48, "optB88-vdW": -1.61, "spread": "0.23 eV (13%)"}, "loss_by_heat": {"equation": "C₅H₉O₂* → C₅H₉O* + O*", "doubts": ["An acid's layer on a metal may also decompose by C–H scission, which wasn't searched, and so may go far sooner than this.", "Some of these results are doubtful; see the notes after them."], "reaction_energy_eV": {"r²SCAN+rVV10": 0.44, "rev-vdW-DF2": 0.44, "optB88-vdW": 0.48, "spread": "0.04 eV (9%)"}, "vibrations": "calculated and estimated", "log10_rate_of_crossing_its_top_per_molecule_per_second": {"r²SCAN+rVV10": [2.8, 4.8, 6.1], "rev-vdW-DF2": [3.3, 5.2, 6.5], "optB88-vdW": [2.4, 4.4, 5.9], "spread": [0.9, 0.8, 0.6]}, "notes_on_the_results": {"doubts": ["By r²SCAN+rVV10 at 250 °C its product mostly falls back, so its rate of crossing is an upper limit on its decomposing by this path.", "In C₅H₉O₂* → C₅H₉O* + O* nothing was followed to the gas. Its products lie where the path ended, which may be far above their lowest places. So the molecule may decompose nearly as fast as it crosses that top.", "The layer is crowded, in that its weakest molecule gains 0.6 eV less than a lone one in r²SCAN+rVV10. Any one molecule's loss can relieve that, so a fast loss may only thin the layer."]}}, "loss_by_H₂": {"equation": "C₅H₉O₂* + H₂ → tBuCOOH + H*", "doubts": ["Some of these results are doubtful; see the notes after them."], "note": "In r²SCAN+rVV10 its top is crossed far faster than this, and the rate is set by the escape of what leaves.", "reaction_energy_with_the_by_product_adsorbed_eV": {"r²SCAN+rVV10": -0.28, "rev-vdW-DF2": -0.24, "optB88-vdW": -0.14, "spread": "0.14 eV (50%)"}, "vibrations": "calculated", "log10_rate_per_molecule_per_second": {"r²SCAN+rVV10": [-1.2, 0.9, 2.3], "rev-vdW-DF2": [1.7, 2.2, 2.4], "optB88-vdW": [-1.8, 0.4, 1.5], "spread": [3.5, 1.8, 0.9]}, "notes_on_the_results": {"doubts": ["This is of H₂'s binding. The bound molecule has a bond far longer than in the gas (H–H, by 20%), so it's only loosely called whole.", "The layer is crowded, in that its weakest molecule gains 0.6 eV less than a lone one in r²SCAN+rVV10. Any one molecule's loss can relieve that, so a fast loss may only thin the layer."]}}}, "SiO₂": {"form": "a layer of C₅H₉O₂ from tBuCOOH, held by O–Si bonds, in place of some of the face's OH (tBuCOOH + OH* → C₅H₉O₂* + H₂O)", "molecules_in_the_cell": 4, "molecules_per_nm2": 2.8, "height_Å": 3.9, "bonds_to_the_face": {"O–Si": {"for_each_molecule": 1.0, "mean_Å": 1.65}}, "hydrogen_bonds": {"the face's O–H to its O": {"for_each_molecule": 0.2, "mean_Å": 1.72}}, "share_of_the_face_hidden_from_above": 0.78, "widest_opening_from_above_Å": 2.5, "widest_opening_with_one_missing_Å": 5.6, "face's_protons_left_in_the_cell": {"O–H": 2}, "energy_of_adding_the_first_eV": {"r²SCAN+rVV10": -0.32, "rev-vdW-DF2": -0.27, "optB88-vdW": -0.41, "HSE06-D3(BJ)": -0.35, "ωB97M-V": -0.37, "spread": "0.14 eV (44%)"}, "loss_by_heat": {"equation": "C₅H₉O₂* + H* → tBuCOOH", "doubts": ["Some of these results are doubtful; see the notes after them."], "reaction_energy_with_the_by_product_in_the_gas_eV": {"r²SCAN+rVV10": 1.79, "rev-vdW-DF2": 1.45, "optB88-vdW": 1.68, "HSE06-D3(BJ)": 1.74, "ωB97M-V": 1.8, "spread": "0.35 eV (20%)"}, "vibrations": "calculated", "log10_rate_per_molecule_per_second": {"r²SCAN+rVV10": [-2.2, 1.2, 3.2], "rev-vdW-DF2": [1.3, 3.7, 5.3], "optB88-vdW": [-0.8, 2.8, 4.9], "HSE06-D3(BJ)": [-1.8, 1.3, 3.3], "ωB97M-V": [-2.3, 1.2, 3.3], "spread": [3.6, 2.5, 2.1]}, "notes_on_the_results": {"doubts": ["The step C₅H₉O₂* + H* → tBuCOOH uses up a cell's 2 remaining acidic H, so by itself it can take at most 2 of its 4 molecules, and only thins the layer.", "The layer is crowded, in that its weakest molecule gains 0.4 eV less than a lone one in r²SCAN+rVV10. Any one molecule's loss can relieve that, so a fast loss may only thin the layer."]}}, "loss_by_H₂": {"equation": "C₅H₉O₂* + H₂ → tBuCOOH + H*", "doubts": ["Some of these results are doubtful; see the notes after them."], "vibrations": "calculated", "log10_rate_per_molecule_per_second": {"r²SCAN+rVV10": [-16.5, -12.8, -10.2], "rev-vdW-DF2": [-15.2, -11.7, -9.3], "optB88-vdW": [-16.2, -12.5, -10.0], "HSE06-D3(BJ)": [-16.3, -12.6, -10.1], "ωB97M-V": [-18.4, -14.3, -11.5], "spread": [3.2, 2.6, 2.2]}, "notes_on_the_results": {"doubts": ["The layer is crowded, in that its weakest molecule gains 0.4 eV less than a lone one in r²SCAN+rVV10. Any one molecule's loss can relieve that, so a fast loss may only thin the layer."]}}}}, "precursor_on_a_full_layer": {"Ru(0001)": {"note": "These take the layer as given, though r²SCAN+rVV10 doesn't show it to stay at 150 or 250 or 350 °C.", "not_searched": ["The products of scission of its Ru–CO bond didn't keep their bonds as DFT relaxed them."], "whole_molecule": {"held_by": "no bond or hydrogen bond, going by distances", "shortest_distances_Å": {"its O to an inhibitor's H": 2.54}, "height_of_its_Ru_above_the_undisturbed_layer's_highest_heavy_atom_Å": 2.3, "bader_charge_of_the_bound_molecule_e": -0.02, "binding_energy_eV": {"r²SCAN+rVV10": -0.62, "rev-vdW-DF2": -0.5, "optB88-vdW": -0.77, "spread": "0.27 eV (44%)"}, "vibrations": "estimated", "desorption": {"log10_prefactor_per_second_at_250_C": 17.6, "log10_rate_constant_per_second": {"r²SCAN+rVV10": [11.5, 12.7, "at once"], "rev-vdW-DF2": [12.9, "at once", "at once"], "optB88-vdW": [9.7, 11.2, 12.2], "spread": [3.2, null, null]}}}}, "SiO₂": {"note": "These take the layer as given, though r²SCAN+rVV10 doesn't show it to stay at 250 or 350 °C.", "cell": "1.45 nm², with 157 atoms in the slab and its layer, 1×1 k-points and a cutoff of 540 eV", "whole_molecule": {"held_by": "no bond or hydrogen bond, going by distances", "shortest_distances_Å": {"its H to an inhibitor's O": 2.47}, "height_of_its_Ru_above_the_undisturbed_layer's_highest_heavy_atom_Å": 0.0, "bader_charge_of_the_bound_molecule_e": 0.0, "binding_energy_eV": {"r²SCAN+rVV10": -0.64, "rev-vdW-DF2": -0.56, "optB88-vdW": -0.89, "HSE06-D3(BJ)": -0.64, "ωB97M-V": -0.73, "spread": "0.33 eV (52%)"}, "vibrations": "estimated", "desorption": {"log10_prefactor_per_second_at_250_C": 17.6, "log10_rate_constant_per_second": {"r²SCAN+rVV10": [11.3, 12.5, "at once"], "rev-vdW-DF2": [12.3, "at once", "at once"], "optB88-vdW": [8.3, 10.1, 11.3], "HSE06-D3(BJ)": [11.3, 12.5, "at once"], "ωB97M-V": [10.2, 11.6, 12.5], "spread": [4.0, null, null]}}}, "fastest_reaction_by_r²SCAN+rVV10_at_250_C": {"equation": "[C₅H₉O₂]* + Ru(tmm)(CO)₃ → [C₅H₉O₂]Ru(tmm)(CO)₂* + CO, where the inhibitor's group is in square brackets", "doubts": ["Some of these results are doubtful; see the notes after them."], "sort": "an attack at a lone pair of the inhibitor's O", "lengths_at_its_top_Å": {"Ru–C, parting": 2.89, "Ru–O, forming": 2.7}, "reaction_energy_with_the_by_product_in_the_gas_eV": {"r²SCAN+rVV10": 1.28, "rev-vdW-DF2": 1.32, "optB88-vdW": 0.97, "HSE06-D3(BJ)": 1.25, "ωB97M-V": 0.98, "spread": "0.35 eV (27%)"}, "desorption_barrier_of_the_by_product_eV": {"r²SCAN+rVV10": 0.12, "rev-vdW-DF2": 0.11, "optB88-vdW": 0.16, "HSE06-D3(BJ)": 0.13, "ωB97M-V": 0.14, "spread": "0.05 eV (42%)"}, "vibrations": "estimated", "log10_prefactor_per_second_at_250_C": 13.2, "notes_on_the_results": {"doubts": ["Its saddle wasn't followed down to the reactants and the products."]}}, "other_reactions": [{"equation": "O–H* + Ru(tmm)(CO)₃ → O–Ru(CO)₃(tmm·H)*", "r²SCAN+rVV10": {"reaction_energy_eV": 0.38}, "notes_on_the_results": {"doubts": ["At 250 °C its product mostly falls back."]}}, {"equation": "Ru(tmm)(CO)₃ → Ru(tmm)(CO)₂* + CO", "r²SCAN+rVV10": {"reaction_energy_with_the_by_product_in_the_gas_eV": 1.69}}]}}, "precursor_on_a_layer_with_one_molecule_missing": {"Ru(0001)": {"note": "These take the layer as given, though r²SCAN+rVV10 doesn't show it to stay at 150 or 250 or 350 °C.", "whole_molecule": {"held_by": "no bond or hydrogen bond, going by distances", "shortest_distances_Å": {"its H to an inhibitor's H": 2.2}, "height_of_its_Ru_above_the_undisturbed_layer's_highest_heavy_atom_Å": 2.1, "bader_charge_of_the_bound_molecule_e": -0.01, "binding_energy_eV": {"r²SCAN+rVV10": -0.56, "rev-vdW-DF2": -0.43, "optB88-vdW": -0.7, "spread": "0.27 eV (48%)"}, "vibrations": "estimated", "desorption": {"log10_rate_constant_per_second": {"r²SCAN+rVV10": [12.2, "at once", "at once"], "rev-vdW-DF2": ["at once", "at once", "at once"], "optB88-vdW": [10.6, 11.9, 12.8]}}}, "notes_on_the_results": {"doubts": ["The whole precursor binds more strongly once it has entered between the inhibitors, which is listed as a reaction."]}}, "SiO₂": {"note": "These take the layer as given, though r²SCAN+rVV10 doesn't show it to stay at 250 or 350 °C.", "cell": "1.45 nm², with 143 atoms in the slab and its layer, 1×1 k-points and a cutoff of 540 eV", "whole_molecule": {"held_by": "no bond or hydrogen bond, going by distances", "shortest_distances_Å": {"its H to an inhibitor's O": 2.37}, "height_of_its_Ru_above_the_undisturbed_layer's_highest_heavy_atom_Å": -0.7, "bader_charge_of_the_bound_molecule_e": -0.01, "binding_energy_eV": {"r²SCAN+rVV10": -0.72, "rev-vdW-DF2": -0.64, "optB88-vdW": -0.96, "HSE06-D3(BJ)": -0.75, "ωB97M-V": -0.76, "spread": "0.32 eV (44%)"}, "vibrations": "estimated", "desorption": {"log10_prefactor_per_second_at_250_C": 17.6, "log10_rate_constant_per_second": {"r²SCAN+rVV10": [10.3, 11.7, 12.7], "rev-vdW-DF2": [11.2, 12.5, "at once"], "optB88-vdW": [7.4, 9.4, 10.7], "HSE06-D3(BJ)": [9.9, 11.4, 12.4], "ωB97M-V": [9.9, 11.3, 12.3], "spread": [3.8, 3.1, null]}}}, "fastest_reaction_by_r²SCAN+rVV10_at_250_C": {"equation": "O–H* + Ru(tmm)(CO)₃ → O–Ru(CO)₃(tmm·H)*", "doubts": ["Some of these results are doubtful; see the notes after them."], "sort": "addition of the face's O–H to its tmm ligand and its Ru", "lengths_at_its_top_Å": {"O–H, parting": 1.45, "H–C, forming": 1.26, "Ru–O, forming": 2.95}, "vibrations": "calculated and estimated", "log10_prefactor_per_second_at_250_C": 12.8, "notes_on_the_results": {"doubts": ["By r²SCAN+rVV10 at 250 °C its product mostly falls back, so its rate rests on the assumed further step, and would be higher if that is quicker.", "Its saddle wasn't followed down to the reactants and the products."]}}, "other_reactions": [{"equation": "Ru(tmm)(CO)₃ → Ru(tmm)(CO)₂* + CO", "r²SCAN+rVV10": {"reaction_energy_with_the_by_product_in_the_gas_eV": 1.08}}, {"equation": "[C₅H₉O₂]* + Ru(tmm)(CO)₃ → [C₅H₉O₂]Ru(tmm)(CO)₂* + CO, where the inhibitor's group is in square brackets", "doubts": ["Some of these results are doubtful; see the notes after them."], "r²SCAN+rVV10": {"reaction_energy_with_the_by_product_in_the_gas_eV": 1.05}, "notes_on_the_results": {"doubts": ["Its saddle wasn't followed down to the reactants and the products."]}}]}}, "comparison": {"about": "These are calculated steps on ideal slabs, and no forecast of whether or where a film grows, even where the methods agree. A rule that we built on such steps called 22 of 50 published cases of selective deposition rightly (44%), where always saying “no selectivity” gets 25. What follows comes from the same states as the rates above. The precursor's uptake is how often an empty site gains it for at least a second. Where the bound molecule stays that long, every collision is assumed to count, less any that a calculated saddle before that state turns back. Otherwise it's the collisions times the chance of its likeliest reaction that leaves its central atom there. It has a range where a product can fall back or carry that atom off, or where the whole molecule, if it ignored its neighbours, would fill most sites but leaves within a second, as the further step that uses that state up takes a second or no time. Where r²SCAN+rVV10 has a by-product leave within that second, its calculated exit is the further step, and gives no range. By our own criterion the inhibitor stays where a lone molecule takes the layer's form within 100 s at 100 Pa, and then can't return to the gas within a second. A form that loses an H to a metal, or an acidic one to a bare metallic nitride's N or a metal's adsorbed O (whose hop to the metal is assumed), stays instead unless it's over 0.2 eV uphill in free energy, with that H adsorbed or gone as H₂ at 0.1 Pa, and always where we lack the H's energy. The layer is then taken to be complete, unless heat removes one of its molecules, or takes one over the top of a scission on a metal (other than a β hydrogen's), within a second, which may only thin it, and the precursor then has no rate. Nor has it where a form that wouldn't last crosses such a top, or loses one of two fragments other than H, sooner than it returns to the gas. Otherwise, where no form stays the surface is taken to be clean, though a few molecules may still break there, and where only another form does, whose layer wasn't calculated, the precursor has no rate. A layer is full by our own cut-off on what a further molecule gains, and a missing molecule's site is as it was before the inhibitor came. Further bonds, cross-links and reactions of a molecule's leftover ligands are left out, and only a few sorts of loss were searched. A form that has given off a by-product is assumed not to return, though on a hydroxylated oxide it might, by taking a neighbouring OH's proton.", "the_inhibitor's_fate": {"Ru(0001)": {"note": "These leave out a possible way of decomposing, which wasn't searched.", "r²SCAN+rVV10": ["thins or decomposes", "thins or decomposes", "thins or decomposes"], "rev-vdW-DF2": ["thins or decomposes", "thins or decomposes", "thins or decomposes"], "optB88-vdW": ["thins or decomposes", "thins or decomposes", "thins or decomposes"]}, "SiO₂": {"r²SCAN+rVV10": ["stays", "is thinned by heat", "is thinned by heat"], "rev-vdW-DF2": ["is thinned by heat", "is thinned by heat", "is thinned by heat"], "optB88-vdW": ["reacts too slowly to stay", "is thinned by heat", "is thinned by heat"], "HSE06-D3(BJ)": ["reacts too slowly to stay", "is thinned by heat", "is thinned by heat"], "ωB97M-V": ["stays", "is thinned by heat", "is thinned by heat"]}}, "log10_of_the_precursor's_uptake_on_Ru(0001)_over_that_on_SiO₂": {"without the inhibitor": {"r²SCAN+rVV10": [7.6, 8.0, "7.0 to 9.6"], "rev-vdW-DF2": [8.5, "7.9 to 9.6", "7.5 to 11.0"], "optB88-vdW": [4.5, "4.7 to 6.4", "4.8 to 8.3"], "spread": [4.0, 3.3, 2.7]}}, "at_250_C": {"the inhibitor": "By r²SCAN+rVV10, on Ru(0001) the inhibitor thins or decomposes, and on SiO₂ it is thinned by heat. On Ru(0001) heat breaks up a better-held molecule of the layer in very roughly 10^-5 s (C₅H₉O₂* → C₅H₉O* + O*, +0.4 eV), though its fragments may rejoin. What that leaves can differ from the calculated gap. On Ru(0001) H₂ removes a better-held molecule of the layer in about 10^-1 s (C₅H₉O₂* + H₂ → tBuCOOH + H*, +0.9 eV), which may only thin it, as it's crowded. What that leaves can differ from the calculated gap. On SiO₂ heat removes a better-held molecule of the layer in about 10^-1 s (C₅H₉O₂* + H* → tBuCOOH, +1.8 eV), but that uses up the acidic H, and so only thins it. What that leaves can differ from the calculated gap.", "without the inhibitor": "By r²SCAN+rVV10, on Ru(0001) the precursor binds by 4.2 eV and stays, and is assumed to be taken up at every collision, which is an upper limit, as any barrier on its way in is left out. On Ru(0001) its bound state already has a bond far longer than in the gas, and so is partly reacted. On SiO₂ the precursor is taken up by reacting (O–H* + Ru(tmm)(CO)₃ → O–Ru(CO)₃(tmm·H)*), at about 10^-4 s⁻¹. Its calculated uptake is at least tenfold faster on Ru(0001) by all 3 methods."}}, "run_times": {"about": "Measured hours of all the calculations that this pair draws on, most of which other records share. A card is a GPU.", "programs": ["dft", "dft", "PET-MAD-S 1.6.0", "dft-python", "simple-dftd3 1.7"], "r²SCAN+rVV10": {"core_hours": 2040.61}, "rev-vdW-DF2": {"core_hours": 307.22}, "optB88-vdW": {"core_hours": 325.41}, "HSE06-D3(BJ)": {"core_hours": 61.44, "card_hours": 0.12}, "ωB97M-V": {"core_hours": 268.82, "card_hours": 0.24}, "searches, and other runs": {"core_hours": 1020.8, "card_hours": 0.39}}}